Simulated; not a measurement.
{"formula": "FeCoRuGa", "space_group": "F-43m", "property": "magnetic moments under pressure", "method": {"name": "r²SCAN, from cells of slightly less and more volume with the shape and atoms relaxed, at 0 K", "program": "dft", "known_error": "In our tests of r²SCAN on three strongly magnetic metals, the net moment's fall with pressure was within 12% of the measured one in two of them, but three times too small in YFe₂, and in 29 crystals whose d ln m/d ln V was 1 or more, another meta-GGA found no magnetic order in half, and typically differed by a factor of two in the rest."}, "notes": ["The remaining notes are on the crystal's structure and ground state.", "r²SCAN puts the magnetic metals Cr, Fe and Co too low in energy beside many of their compounds, so one that has been made can seem unstable, most of all where that element is among its competing phases.", "r²SCAN can give a metal moments that are too large, or that the real one lacks, and can choose the wrong order."], "structure": {"cell": {"a": 5.845}, "sites": [["Fe", "4a", 0, 0, 0], ["Co", "4c", 0.25, 0.25, 0.25], ["Ru", "4d", 0.75, 0.75, 0.75], ["Ga", "4b", 0.5, 0.5, 0.5]], "relaxed_in": "r²SCAN", "starting_structure": "a calculated one from the Open Quantum Materials Database"}, "values": {"log_moment_slope_with_log_volume": 0.54, "hydrostatic_bulk_modulus_GPa": 211}, "ground_state": {"method": "r²SCAN", "program": "dft", "energy_above_hull_meV_per_atom": 55, "magnetic_order": "ferromagnetic"}, "notes_on_the_results": {"notes": ["With 2% less and more volume (steps of 0.02 in ln V), and the shape and atoms relaxed, in the same magnetic order, the pressure changes by +4.41 and −4.01 GPa, which is a bulk modulus of 211 GPa.", "The integral of the spin density's size, which is 1.39 μB per atom, changes by −1.12% when squeezed and by +1.06% when stretched, so d ln m/d ln V is 0.54. The net moment changes by −0.038 and +0.034 μB per formula unit."]}, "run_times": {"this_property": ["r²SCAN relaxation in a fixed cell, 3 runs (4 atoms, 16×16×16 k-mesh, spin-polarised, 1 step): 10 to 12 s each on 16 vCPUs (AMD EPYC), summing to 33 s."]}}